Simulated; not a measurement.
{"formula": "Ti3TaPd", "space_group": "C2/m", "property": "Bader charges", "method": {"name": "r²SCAN, with Bader's analysis of the density", "program": "our DFT code", "known_error": "In our tests on over 100 crystals, our DFT code's and VASP's mean charges of an element differed by 0.01 e in the median, and by about 0.3 e at most, in perchlorates, where our DFT code's match a calculation with all the electrons."}, "notes": ["Sites are numbered by element in the order of the structure's list, and are given only where an element's atoms differ by 0.05 e or more.", "A Bader charge is not an oxidation state: in a salt it's usually smaller, and in an alloy it also counts how the atoms share the space.", "Our own script averages the atoms' charges, and gives any maximum of the density on a bond between two like atoms of a non-metal or metalloid to those atoms.", "Electrons between the atoms, as in an electride, count as an atom's unless the density has a maximum there.", "The values leave out spin–orbit coupling."], "caution": "The crystal's structure or ground state is in some doubt; see the notes after the results.", "structure": {"cell": {"a": 15.937, "b": 3.289, "c": 6.463, "beta": 101.96}, "sites": [["Ti", "4i", 0.001, 0, 0.2474], ["Ti", "4i", 0.1965, 0, 0.8538], ["Ti", "4i", 0.4046, 0, 0.4481], ["Ta", "4i", 0.1999, 0, 0.3504], ["Pd", "4i", 0.4024, 0, 0.9513]], "relaxed_in": "r²SCAN", "starting_structure": "a calculated one from the Alexandria database"}, "values": {"mean_charges_e": {"Ti": 0.7, "Ta": -0.51, "Pd": -1.58}, "charges_of_unlike_sites_e": {"Ti1": 0.72, "Ti2": 0.85, "Ti3": 0.52}, "mean_basin_volumes_Å3": {"Ti": 13.2, "Ta": 21.3, "Pd": 22.0}}, "ground_state": {"method": "r²SCAN", "program": "our DFT code", "energy_above_hull_meV_per_atom": 74, "magnetic_order": "antiferromagnetic"}, "notes_on_the_results": {"notes": ["The remaining notes are on the crystal's structure and ground state.", "DFT often gives a metal weak moments that the real one lacks, so this one's may not be real."]}, "run_times": {"this_property": ["Our DFT code, r²SCAN single point with Bader charges (20 atoms, 300 k-points, spin-polarised): 1.9 min on 16 vCPUs (AMD EPYC)."]}}